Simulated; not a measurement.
{"formula": "La3Cu3Sb4", "space_group": "I-43d", "property": "point defect", "of": {"defect": "La vacancy"}, "method": {"name": "HSE06 supercell at one k-point, with the atoms held where r²SCAN left them after a search in PBEsol, and corrected for its size", "program": "VASP 6.6.1, with our DFT code for the band gap and the permittivities, and pydefect 0.10.1 for the correction"}, "notes": ["Charges from +1 to −3 were calculated, in a supercell of 60 atoms whose images lie 9.9 Å apart. There, at one mean-value k-point, away from Γ, VASP relaxed 25 defect structures with PBEsol, and then, with r²SCAN, the best at each charge that the defect held. A relaxation stops, often at its first step in the second functional, once it is predicted to gain under 4 meV more in the first or 8 meV in the second, and that gain is counted. One that runs out of steps may have up to 50 meV left. The size correction (after Kumagai and Oba) uses a static permittivity of 25, from our DFT code's perturbation theory with r²SCAN. That functional gives this crystal a direct gap of only 0.43 eV, so the permittivity is a rough one, from a coarse k-mesh that avoids the points of high symmetry."], "caution": "Some of these results are doubtful; see the notes after them.", "values": {"host_band_gap_eV": 0.54}, "structure": {"cell": {"a": 9.888}, "sites": [["La", "12a", 0.375, 0, 0.25], ["Cu", "12b", 0.875, 0, 0.25], ["Sb", "16c", 0.0779, 0.0779, 0.0779]], "relaxed_in": "r²SCAN", "starting_structure": "a calculated one from the Materials Project"}, "ground_state": {"method": "r²SCAN", "program": "our DFT code", "energy_above_hull_meV_per_atom": 0, "magnetic_order": "none"}, "notes_on_the_results": {"notes": ["VASP then ran HSE06 on five of the defect's structures and on the perfect cell, with the atoms held. Those are the states that were stable in r²SCAN or might become so, and the hybrid hasn't tested any other charge. The valence-band top is the perfect cell's highest level, moved by r²SCAN's step from its k-point to the true top, and the gap of 0.5 eV is HSE06's by our DFT code. These values leave out spin–orbit coupling, which narrows the ground state's gap by 0.10 eV.", "A carrier is widely spread in the hybrid. In so small a cell its exchange with itself and the size correction then make its level too deep, so that isn't settled. In our tests such acceptors came out 0.15 to 0.35 eV deeper than measured.", "A charge of +1 isn't counted, since its last carriers are probably the band's own, which only so small a cell holds near the defect.", "As the Fermi level rises through the gap, the defect's charge seems to go from +1 to 0, then −1, then −2, then −3. (+1/0) isn't settled, and came out 0.07 eV above the valence-band top and 0.47 eV below the conduction-band bottom. (0/−1) isn't settled, and came out 0.13 eV above the valence-band top and 0.41 eV below the conduction-band bottom. (−1/−2) isn't settled, and came out 0.24 eV above the valence-band top and 0.30 eV below the conduction-band bottom. (−2/−3) isn't settled, and came out 0.32 eV above the valence-band top and 0.22 eV below the conduction-band bottom.", "Counting from the valence-band top, the study from r²SCAN's energies, in the same gap, has (0/−1) at 0.05 eV; (−1/−2) at 0.17 eV; (−2/−3) at 0.24 eV.", "At a charge of −3, its 4 nearest Cu (at first 3.03 Å away) move about 0.15 Å inwards, and its 8 nearest Sb (at first 3.36 to 3.48 Å away) move by under 0.05 Å on average. At a charge of −2, with one unpaired electron and 41% of the atoms' spin on eight Sb, its 4 nearest Cu (at first 3.03 Å away) move about 0.15 Å inwards, and its 8 nearest Sb (at first 3.36 to 3.48 Å away) move by under 0.05 Å on average. At a charge of −1, its 4 nearest Cu (at first 3.03 Å away) move about 0.15 Å inwards, and its 8 nearest Sb (at first 3.36 to 3.48 Å away) move by up to 0.1 Å outwards and 0.2 Å inwards. At a charge of 0, with one unpaired electron, its 4 nearest Cu (at first 3.03 Å away) move about 0.15 Å inwards, and its 8 nearest Sb (at first 3.36 to 3.48 Å away) move by up to 0.1 Å outwards and 0.2 Å inwards. At a charge of +1, its 4 nearest Cu (at first 3.03 Å away) move about 0.15 Å inwards, and its 8 nearest Sb (at first 3.36 to 3.48 Å away) move by up to 0.1 Å outwards and 0.2 Å inwards.", "At a charge of +1, 0, −1 and −2 a carrier has a wide orbital, which in so small a cell gains up to 0.09 eV too much by exchange with itself, so it may be bound that much less.", "At a charge of −1 or above, the vacancy's holes can bond the anions around it in many ways. So further starting structures brought those anions together, or moved one towards the empty site. The most promising new structures, if any, were also relaxed in r²SCAN, and count where it finds them clearly lower. A still lower one isn't ruled out. Much of the conduction-band bottom lies on La, whose 4f levels r²SCAN misplaces, so the defect's levels are less sure than usual. That near the conduction-band bottom, and at so high a charge, (−1/−2) and (−2/−3) may not lie in the gap at all, given the error of the correction for the cell's size.", "The remaining notes are on the crystal's structure and ground state.", "The ground state's band edges weren't searched for again with spin–orbit coupling, so its gap with that may be too wide.", "In r²SCAN, a gap as narrow as this crystal's is often half the real one, or less."], "on_the_method": {"known_error": "This sort of defect wasn't checked systematically, but donors' levels deeper than 0.1 eV were 0.3 eV from measured ones on average, and anion vacancies' 0.5 eV."}}, "run_times": {"this_property": ["Our DFT code, r²SCAN single point (20 atoms, 3×3×3 k-mesh): 12 s on 4 vCPUs (Intel Xeon 6975P-C).", "Our DFT code, HSE06 single point with band energies (20 atoms, 32 k-points, bands at 1 k-point): 5.2 min on 16 vCPUs (Intel Xeon).", "Our DFT code, r²SCAN single point with band energies (20 atoms, 4×4×4 k-mesh, bands at 4 k-points): 39 s on 4 vCPUs (Intel Xeon).", "Our DFT code, r²SCAN DFPT permittivity and Born charges with their ground state (20 atoms, 3×3×3 k-mesh): 15 min on 16 vCPUs (Intel Xeon).", "Our DFT code, r²SCAN DFPT Γ-point phonons with their ground state (20 atoms, 3×3×3 k-mesh): 24 min on 16 vCPUs (AMD EPYC).", "pydefect, finite-size charge corrections, 32 runs: 2 to 4 s each on 4 vCPUs, summing to 81 s.", "Its runs, timed or not, include those on the perfect crystal, and the semilocal search for the defect's structures."]}}